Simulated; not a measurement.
{"formula": "AgNi2VSe4", "space_group": "P-42m", "property": "magnetocrystalline anisotropy and orbital moments", "method": {"name": "r²SCAN with spin–orbit coupling, in the projected form, by second variation, summed by tetrahedra, without the spins' canting", "program": "dft", "known_error": "On 20 ferromagnetic metals in our tests, given their measured structures and orders, it had the measured easy direction for 16 and the anisotropy constant within a factor of two for 10, but another order can reverse its sign. r²SCAN has no unique form for spins that can tilt. On 60 random magnets with small cells, in the DFT code but with smearing, older PAW data and coarser k-meshes, the spin–orbit part in its multicollinear form, which we trust less, differed from the projected form's by a median of 21%, and had the other sign for 6."}, "notes": ["The anisotropy is for 0 K, and includes the dipolar energy. We haven't tested the orbital moments against measurements.", "The remaining notes are on the crystal's structure and ground state.", "Without a U, r²SCAN can turn an insulating sulfide or selenide with moments into a metal, as r²SCAN did GaV₄S₈ in our tests, though most such metals had no gap in HSE06 either.", "r²SCAN can give a metal moments that are too large, or that the real one lacks, and can choose the wrong order."], "structure": {"cell": {"a": 5.559, "c": 5.961}, "sites": [["Ag", "1a", 0, 0, 0], ["Ni", "2f", 0.5, 0, 0.5], ["V", "1c", 0, 0, 0.5], ["Se", "4n", 0.2532, 0.2532, 0.289]], "relaxed_in": "r²SCAN", "starting_structure": "a calculated one from the Open Quantum Materials Database"}, "values": {"anisotropy_constant_MJ_per_m3": -0.3, "anisotropy_energy_meV_per_magnetic_atom": -0.17, "easy_plane_at_right_angles_to": "c", "direction_is_clear_of_the_k_point_error": true, "orbital_moments_μB": {"spins along c": {"Ni": 0.076, "V": 0.003, "Se": 0.002}, "spins along a": {"Ni": 0.055, "V": -0.01, "Se": 0.003}}}, "ground_state": {"method": "r²SCAN", "program": "dft", "energy_above_hull_meV_per_atom": 32, "magnetic_order": "antiferromagnetic"}, "notes_on_the_results": {"notes": ["In the calculated order, spins are parallel out to 5.56 Å, and opposed in all of the Ni–Ni pairs at 5.96 Å and in all at 7.14 Å. The real crystal's pattern can be another.", "Spin–orbit coupling is added to the collinear state by second variation. In r²SCAN the spin moments within atomic spheres are Ni ±0.76, V ±0.34, Se ±0.08 μB. The magnetic atoms are taken to be those of Ni.", "The spins lie in the plane at right angles to c. Along c they cost 0.170 meV per magnetic atom more, so K = −0.296 MJ/m³, to within about 0.044 from the k-points and how they are summed.", "In meV per magnetic atom, the energy along a less that along c is made of −0.117 from spin–orbit coupling in second variation with smearing, −0.051 from removing the smearing and −0.002 from the dipolar fields between the atoms (without a sample's shape). Half the change in each element's spin–orbit energy is Ag −0.030, Ni −0.173, V −0.021, Se +0.106. That splits what two elements cause together equally between them, and would add up to the first part if second order were exact.", "Orbital moments are means over a site's atoms, projected on orthogonalised (Löwdin) atomic orbitals, in second variation, and positive where parallel to the atom's spin.", "The dipolar part is summed over the spin density of the run without spin–orbit coupling. It leaves out each atom's field on itself, taking an atom to be all the points that lie nearest to it.", "In its projected form, r²SCAN sees the spin density only along the direction that is being tested, so a tilt of the spins away from that direction has no exchange field. Symmetry lets the spins cant when they lie along some of these directions. The projected form leaves out the energy of that canting, which can exceed the whole anisotropy, and reverse its sign.", "The finest k-mesh has 1,024 points. The directions' energies are summed on it by tetrahedra, which have no smearing but converge more slowly with the k-mesh. The density, the spin and orbital moments and the elements' shares have a Gaussian smearing of 0.1 eV. The PAW data and the cutoff, of 528 eV, are the defaults of the DFT code."]}, "run_times": {"this_property": ["r²SCAN single point (16 atoms, 128 k-points, spin-polarised): 41 s on 8 vCPUs (Intel Xeon).", "NumPy and SciPy, dipolar sum over the spin density: 10 s on 8 vCPUs (Intel Xeon).", "r²SCAN single point with force-theorem magnetic anisotropy, continued from the converged state, 2 runs (16 atoms, 128 k-points, spin-polarised): 1.8 min and 5.8 min (1,024-point k-mesh for the non-self-consistent bands) on 8 vCPUs (Intel Xeon).", "Together these used 67 vCPU-minutes."]}}